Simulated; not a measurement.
{"formula": "Sm2Ti2O5S2", "space_group": "I4/mmm", "property": "point defect", "of": {"defect": "Al on Ti's site"}, "method": {"name": "r²SCAN supercell at one k-point, searched from several starting structures in PBEsol, relaxed in VASP, given its energies by single points in our DFT code, corrected for its size, and set against HSE06's band edges", "program": "VASP 6.6.1 for the supercells' structures, with our DFT code for their energies, our DFT code for the band edges and the permittivity, and pydefect 0.10.1 for the correction", "known_error": "Twenty-four acceptors' levels were 0.26 eV from measured ones on average, and mostly too deep; formation energies were 0.5 eV off for Schottky and Frenkel pairs, nearly all in halides, and a like calculation of neutral oxygen vacancies was 0.8 eV off. All those tests but the oxygen vacancies' had VASP's energies for the supercells, and not our DFT code's. The cells weren't relaxed again in our DFT code, which would usually change the energies only slightly."}, "notes": ["Charges from +1 to −1 were calculated, in a supercell of 99 atoms whose images lie 11.4 Å apart. There, at one mean-value k-point, away from Γ, VASP relaxed ten defect structures with PBEsol, and then, with r²SCAN, the best at each charge that the defect held. A relaxation stops, often at its first step in the second functional, once it is predicted to gain under 4 meV more in the first or 8 meV in the second, and that gain is counted. One that runs out of steps may have up to 50 meV left. The size correction (after Kumagai and Oba) uses a static permittivity of 24 to 59 by axis.", "Aligned by the mean electrostatic potential, HSE06's valence-band top lies 0.36 eV below r²SCAN's, and its conduction-band bottom 0.46 eV above r²SCAN's, whose gap is 1.15 eV with the supercell's settings. The 4f electrons of Sm are held in the core, so any band edge, level or trapping that they would bring is left out. Unless it is said below, a deep level stays put while those edges move, so its depth changes by that edge's shift.", "The competing phases have Sm only as trivalent, so a real phase with another valence could raise the defect's least cost.", "Only the nearest neighbours are listed, so longer bonds may be left out.", "The remaining notes are on the crystal's structure and ground state.", "Sm is calculated as trivalent, with its 4f electrons held in the core, so their moment and levels are left out. Its PAW file is pslibrary's, regenerated with an added f projector that was set by agreement with VASP.", "Sm's empty 4f level may really lie below the conduction band, and narrow the gap.", "The gap in r²SCAN is typically 20 to 30% too narrow, by our tests."], "caution": "Some of these results are doubtful; see the notes after them.", "values": {"host_band_gap_eV": 1.98, "stable_charges": [0, -1], "transition_levels": [{"charges": "0/-1", "above_valence_band_eV": 0.01, "below_conduction_band_eV": 1.97, "kind": "shallow acceptor"}], "formation_energy_with_fermi_level_at_valence_band_top_eV": {"0": 1.56, "-1": 1.56}, "formation_energy_with_fermi_level_in_mid_gap_eV": 0.57, "growth_for_these_energies": {"favours_the_defect": "most", "chemical_potentials_from_elements_at_0_K_eV": {"Al": -4.47, "Ti": -5.13}, "in_equilibrium_with": ["elemental S", "solid Al₂O₃ from the Materials Project", "solid Sm₂O₂S from the Materials Project"]}}, "structure": {"cell": {"a": 3.816, "c": 23.136}, "sites": [["Sm", "4e", 0, 0, 0.3344], ["Ti", "4e", 0, 0, 0.0776], ["O", "2a", 0, 0, 0], ["O", "8g", 0, 0.5, 0.0972], ["S", "4e", 0, 0, 0.2038]], "relaxed_in": "r²SCAN", "starting_structure": "a measured one from the Crystallography Open Database"}, "ground_state": {"method": "r²SCAN", "program": "our DFT code", "energy_above_hull_meV_per_atom": 0, "magnetic_order_without_4f_moments": "none"}, "notes_on_the_results": {"notes": ["The formation energies and levels are from single points in our DFT code with r²SCAN, at the same k-point, on the structures that VASP relaxed: the perfect cell's and the defect's at charges of +1 and −1. The elements' energies are our DFT code's too, as the chemical potentials are. The structures, the spins, the orbitals that decide which states count and the band masses are VASP's. So are r²SCAN's own gap and band edges above. Our DFT code holds the 4f electrons of Sm in the core too, with an f projector that was set by agreement with VASP.", "The level (0/−1) is shallow: no deeper state of its hole was found by a search that began in PBEsol, and a hydrogen-like model with a calculated band mass of 0.77 free-electron masses binds it by under 0.01 eV.", "At a charge of −1, it has 5 O at 1.78 to 1.93 Å, where Ti had 5 O at 1.80 to 1.96 Å.", "With the Fermi level at the valence-band top, the formation energy is 4.81 eV at a charge of +1. By these runs that charge is never stable, and in a larger cell the defect may not keep it.", "O₂ is taken as no richer than at 1000 K and 1 bar, and all else is at 0 K. With the Fermi level less than 0.41 eV below the conduction-band bottom its energy is below zero, so it would form until it had pushed the Fermi level back."]}, "run_times": {"this_property": ["Our DFT code, r²SCAN single point (11 atoms, 49 k-points): 6 s on 4 vCPUs (AMD EPYC).", "Our DFT code, HSE06 single point with band energies (11 atoms, 147 k-points, bands at 1 k-point): 1.9 min on 16 vCPUs (AMD EPYC).", "Our DFT code, r²SCAN single point with band energies (11 atoms, 144 k-points, bands at 4 k-points): 11 s on 4 vCPUs (AMD EPYC).", "Our DFT code, r²SCAN DFPT Γ-point phonons, permittivity and Born charges with their ground state (11 atoms, 128 k-points, 512-point k-mesh for the field's response in a reduced basis, 1,536-point k-mesh for the sum of the electric susceptibility): 7.8 min on 16 vCPUs (AMD EPYC).", "pydefect, finite-size charge corrections, 10 runs: 2 s each on 4 vCPUs (Intel Xeon), summing to 20 s.", "Our DFT code, r²SCAN single point, 3 runs (99 atoms, 1 k-point): from 15 s to 49 s (charged cell) on 16 vCPUs (Intel Xeon), summing to 1.9 min.", "Its runs, timed or not, include those on the perfect crystal, and any on an element, but not those behind its hull of competing phases."]}}